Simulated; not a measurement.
{"formula": "LaPdGe3", "space_group": "P2/m", "property": "optical response and colour of a metal", "method": {"name": "r²SCAN", "program": "dft", "known_error": "In our tests on 21 metals, its reflectance near 633 nm missed the measured one by 4 percentage points in the median, but by 19 to 28 in copper, TiN and AuAl₂, and in an earlier test by 38 in VN."}, "notes": ["The spectrum is that of independent particles, without local fields or spin–orbit coupling. The free electrons' damping isn't calculated, but taken as 0.1 eV. The transitions between bands are smeared by 0.1 eV, and their lifetimes, which would smooth peaks and dips, are left out.", "A reflectance is a flat surface's at normal incidence, and the colour is that of its mirror reflection in daylight. They and ε are means over polarisations. The film is free-standing and has that mean ε, and the sunlight is AM1.5G. The sphere is far smaller than the wavelength, and a value for a range is a mean over photon energy.", "r²SCAN misplaces the f levels of La, so the transitions from or to them are unreliable.", "The lowest plasmon is taken as the first energy at which ε₁ rises through zero with an ε₂ under 2, or under 5 if that zero is sharp. The strongest peak of energy loss can lie far higher. Over 8 eV ε₁ often grazes zero, so the plasmon can be many eV wide, and another zero could have counted. Its energy hasn't been tested against measurement."], "caution": "The crystal's structure or ground state is in some doubt; see the notes after the results.", "values": {"unscreened_plasma_energy_of_free_electrons_eV": 3.72, "least_unscreened_plasma_energy_over_polarisations_eV": 2.29, "polarisation_of_plasmon_and_onset": "in the direction in which the crystal conducts best", "lowest_plasmon_eV": 14.08, "interband_onset_eV": null, "reflectance_percent": {"450 nm": 50, "550 nm": 52, "633 nm": 51, "650 nm": 51}, "permittivity_at_633_nm": {"ε1": 4.4, "ε2": 19}, "interband_ε2": {"0.5 eV": 51, "0.75 eV": 39, "1 eV": 25, "1.25 eV": 21, "1.5 eV": 21, "2 eV": 19, "3 eV": 15, "5 eV": 8.8}, "colour_CIELAB": {"L*": 77, "a*": 0, "b*": 2, "C*": 2}, "sunlight_absorbed_by_an_opaque_piece_percent": 45, "daylight_through_a_10_nm_film_percent": 24, "width_of_hyperbolic_range_eV": 0.0, "absorption_of_a_small_sphere_in_water_um2_per_um3": {"400 to 700 nm": 14, "700 to 1350 nm": 5.4}, "mean_interband_ε2_from_800_to_2500_nm": 30}, "structure": {"cell": {"a": 4.328, "b": 4.28, "c": 11.515, "beta": 100.78}, "sites": [["La", "2m", 0.1681, 0, 0.335], ["Pd", "2n", 0.4176, 0.5, 0.7796], ["Ge", "2m", 0.3753, 0, 0.8942], ["Ge", "2n", 0.0385, 0.5, 0.1083], ["Ge", "2n", 0.2793, 0.5, 0.5603]], "relaxed_in": "r²SCAN", "starting_structure": "a calculated one from the Alexandria database"}, "ground_state": {"method": "r²SCAN", "program": "dft", "energy_above_hull_meV_per_atom": 32, "magnetic_order": "none"}, "notes_on_the_results": {"notes": ["The free electrons' plasma energy is 3.72 eV (4.4 along b, 4.1 at 6° from a and 2.3 nearly perpendicular to the ab plane). The plasmon is given for light polarised in the direction in which the crystal conducts best. That polarisation's ε₁ first rises through zero at 3.69 eV, but with an ε₂ of 8.6 that is too damped to count as a plasmon. The lowest zero that is sharp, or has little loss, is the plasmon at 14.08 eV.", "For light polarised in the direction in which the crystal conducts best, the ε₂ of the transitions between bands is already over 1 at 0.3 eV, the lowest energy that is looked at, so no onset is given. A clear window, in which it stays under 1 just above the plasmon, is looked for only where the plasmon lies under 5 eV.", "At 633 nm, by axis, ε is −4.7 + 18i along b, 4.6 + 20i at 6° from a and 13 + 18i nearly perpendicular to the ab plane. Depending on the polarisation, the reflectance runs from 47 to 58%, a contrast of 11 points.", "The absorption of a small sphere of it in water has no strong, clear peak between 0.5 and 5 eV, but rises to 58 μm² per μm³ by 5 eV. The sphere's plasmon needs ε₁ near −3.5 and a small ε₂.", "From 0.43 eV to 3.99 eV, ε₁ is negative for one polarisation and positive for another, and that is the widest of several such stretches. But to count as hyperbolic it has to be larger in size than ε₂ in both, and no such range is 0.05 eV wide. Within that stretch it comes nearest at 1.05 eV, where ε is −13 + 27i along b and 8.6 + 17i nearly perpendicular to the ab plane.", "The remaining notes are on the crystal's structure and ground state.", "Another structure of this formula, one built by analogy with a form of LaNiGe₃, in space group I4mm, lies 30 meV per atom below the crystal."]}, "run_times": {"this_property": ["r²SCAN single point with independent-particle optics (10 atoms, 288 k-points, 144-point k-mesh for the optics, 166 bands, k·p interpolation between the k-points): 57 s on 16 vCPUs (Intel Xeon)."]}}